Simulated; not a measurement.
{"formula": "Mg2SnS4", "space_group": "Pnma", "property": "point defect", "of": {"defect": "Mg on Sn's site"}, "method": {"name": "DD-RSH-CAM supercell at one k-point, with the atoms held where r²SCAN left them after a search in PBEsol, and corrected for its size", "program": "VASP 6.6.1, with our DFT code for the band gap and the permittivities, and pydefect 0.10.1 for the correction"}, "notes": ["Charges from +4 to −2 were calculated, in a supercell of 56 atoms whose images lie 9.8 Å apart. There, at one mean-value k-point, away from Γ, VASP relaxed 28 defect structures with PBEsol, and then, with r²SCAN, the best at each charge that the defect held. A relaxation stops, often at its first step in the second functional, once it is predicted to gain under 4 meV more in the first or 8 meV in the second, and that gain is counted. One that runs out of steps may have up to 50 meV left. The size correction (after Kumagai and Oba) uses a static permittivity of 9.5 to 10.8 by axis.", "VASP then ran DD-RSH-CAM on seven of the defect's structures and on the perfect cell, with the atoms held. Those are the states that were stable in r²SCAN or might become so, and the hybrid hasn't tested any other charge. The valence-band top is the perfect cell's highest level, moved by r²SCAN's step from its k-point to the true top, and the gap of 3.9 eV is DD-RSH-CAM's by our DFT code. These values leave out spin–orbit coupling, which hardly changes the ground state's gap. DD-RSH-CAM's share of exact exchange falls from 100% at short range to 20% at long range, which is the inverse of the crystal's electronic permittivity, and is half way between at 0.4 Å.", "The remaining notes are on the crystal's structure and ground state.", "The gap in r²SCAN is typically 20 to 30% too narrow, by our tests."], "caution": "Some of these results are doubtful; see the notes after them.", "structure": {"cell": {"a": 13.011, "b": 7.541, "c": 6.242}, "sites": [["Mg", "4a", 0, 0, 0], ["Mg", "4c", 0.2306, 0.25, 0.4987], ["Sn", "4c", 0.41, 0.25, 0.9247], ["S", "4c", 0.0752, 0.25, 0.7511], ["S", "4c", 0.4078, 0.25, 0.3036], ["S", "8d", 0.1683, 0.5041, 0.2428]], "relaxed_in": "r²SCAN", "starting_structure": "a calculated one from the Materials Project"}, "values": {"host_band_gap_eV": 3.89, "stable_charges": [3, 2, 0, -2], "transition_levels": [{"charges": "+3/+2", "above_valence_band_eV": 0.29, "below_conduction_band_eV": 3.59}, {"charges": "+2/0", "above_valence_band_eV": 1.53, "below_conduction_band_eV": 2.35}, {"charges": "0/-2", "above_valence_band_eV": 1.7, "below_conduction_band_eV": 2.19}]}, "ground_state": {"method": "r²SCAN", "program": "our DFT code", "energy_above_hull_meV_per_atom": 10, "magnetic_order": "none"}, "notes_on_the_results": {"notes": ["As the Fermi level rises through the gap, the defect's charge goes from +3 to +2, then 0, then −2. (+3/+2) lies 0.29 eV above the valence-band top and 3.59 eV below the conduction-band bottom. (+2/0) lies 1.53 eV above the valence-band top and 2.35 eV below the conduction-band bottom. It takes more than one electron at once (negative U), and there the charge +1 lies 0.42 eV higher. (0/−2) lies 1.70 eV above the valence-band top and 2.19 eV below the conduction-band bottom. It takes more than one electron at once (negative U), and there the charge −1 lies 0.29 eV higher.", "Counting from the valence-band top, the study from r²SCAN's energies, in HSE06's gap of 3.2 eV, has (+3/+2) at 0.05 eV; (+2/−1) at 1.07 eV; (−1/−2) at 1.37 eV. That puts (+3/+2) 3.19 eV, (+2/−1) 2.18 eV and (−1/−2) 1.87 eV below HSE06's conduction-band bottom. That study's energy at a charge of −1 isn't plain r²SCAN's, whose self-interaction tends to spread a carrier. The trapped hole's energy is taken from its orbital, as calculated in the same structure without that carrier.", "At a charge of −2, it has 4 S at 2.36 to 2.43 Å, where Sn had 4 S at 2.37 to 2.41 Å. At a charge of 0, it has 4 S at 2.31 to 2.54 Å, where Sn had 4 S at 2.37 to 2.41 Å, and lies 0.9 Å off the site, and one S atom has moved 1.6 Å off its site, and two S have formed a bond of 2.13 Å. At a charge of +2, it has 5 S at 2.33 to 2.80 Å, where Sn had 4 S at 2.37 to 2.41 Å (of which 1 S is now 3.61 Å away), and lies 2.0 Å off the site, and one S atom has moved 2.0 Å towards the defect's site, and two S have formed a bond of 2.08 Å. At a charge of +3, with one unpaired electron and 69% of the atoms' spin on two S, it has 4 S at 2.34 to 2.51 Å, where Sn had 4 S at 2.37 to 2.41 Å (of which 2 S are now 2.95 to 3.83 Å away), and lies 2.2 Å off the site, and one S atom has moved 2.0 Å towards the defect's site, and two S have formed a bond of 2.01 Å.", "At a charge of +3, DD-RSH-CAM leaves a force of 0.7 eV/Å, net of any in the perfect cell, on an atom, so that state might gain up to some tenths of an eV by relaxing. With self-interaction taken out, the study in r²SCAN traps a hole 1.37 eV from the valence-band top, at a charge of −1. Methods can differ by half an eV or more on such a carrier, even on one structure.", "That near the valence-band top, and at so high a charge, (+3/+2) may not lie in the gap at all, given the error of the correction for the cell's size.", "At a charge of +2 and +3 it has moved so far that it is really an interstitial beside a vacancy. This Mg has no valence electron left to give once the defect's charge is −2, so at 0 and +2 the further holes are on the host's atoms. Only the nearest neighbours are listed, so longer bonds may be left out."], "on_the_method": {"known_error": "This sort of defect wasn't checked systematically, but donors' levels deeper than 0.1 eV were 0.4 eV from measured ones on average, and anion vacancies' 0.2 eV."}}, "run_times": {"this_property": ["Our DFT code, r²SCAN DFPT permittivity and Born charges with their ground state (28 atoms, 24 k-points, further k-points of its own for the field's response): 74 s on 16 vCPUs (AMD EPYC).", "Our DFT code, RPA@r²SCAN dielectric matrix at one q-point with its ground state (28 atoms, 2 k-points, 2,555 empty bands, 100 eV screening cutoff): 3.7 min on 16 vCPUs (Intel Xeon).", "Our DFT code, DD-RSH-CAM single point (28 atoms, 18 k-points): 2.1 min on 32 vCPUs (Intel Xeon).", "Our DFT code, r²SCAN single point (28 atoms, 18 k-points): 11 s on 4 vCPUs (AMD EPYC).", "Our DFT code, HSE06 single point (28 atoms, 18 k-points): 98 s on 32 vCPUs (Intel Xeon).", "Our DFT code, r²SCAN single point with band energies (28 atoms, 32 k-points, bands at 4 k-points): 16 s on 4 vCPUs (AMD EPYC).", "Our DFT code, r²SCAN DFPT Γ-point phonons, permittivity and Born charges with their ground state (28 atoms, 24 k-points, further k-points of its own for the field's response): 2.8 min on 16 vCPUs (AMD EPYC).", "pydefect, finite-size charge corrections, 42 runs: 2 to 6 s each on 4 vCPUs, summing to 1.9 min.", "Its runs, timed or not, include those on the perfect crystal, and the semilocal search for the defect's structures."]}}